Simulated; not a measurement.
{"formula": "Sr2Ti6O11N2", "space_group": "Cm", "property": "Bader charges", "method": {"name": "r²SCAN, with Bader's analysis of the density", "program": "our DFT code", "known_error": "In our tests on over 100 crystals, our DFT code's and VASP's mean charges of an element differed by 0.01 e in the median, and by about 0.3 e at most, in perchlorates, where our DFT code's match a calculation with all the electrons."}, "notes": ["Sites are numbered by element in the order of the structure's list, and are given only where an element's atoms differ by 0.05 e or more.", "A Bader charge is not an oxidation state: in a salt it's usually smaller, and in an alloy it also counts how the atoms share the space.", "Our own script averages the atoms' charges, and gives any maximum of the density on a bond between two like atoms of a non-metal or metalloid to those atoms.", "The remaining notes are on the crystal's structure and ground state.", "The gap in r²SCAN is typically 20 to 30% too narrow, by our tests."], "values": {"mean_charges_e": {"Sr": 1.67, "Ti": 2.26, "O": -1.26, "N": -1.5}, "charges_of_unlike_sites_e": {"Ti1": 2.31, "Ti2": 2.3, "Ti3": 2.29, "Ti4": 2.21, "Ti5": 2.29, "Ti6": 2.14, "O1": -1.29, "O2": -1.3, "O3": -1.21, "O4": -1.22, "O5": -1.27, "O6": -1.28, "O7": -1.23, "O8": -1.25, "O9": -1.3, "O10": -1.29, "O11": -1.26, "N1": -1.55, "N2": -1.44}, "mean_basin_volumes_Å3": {"Sr": 17.7, "Ti": 7.1, "O": 14.0, "N": 14.2}}, "structure": {"cell": {"a": 14.982, "b": 3.824, "c": 9.261, "beta": 99.4}, "sites": [["Sr", "2a", 0, 0, 0], ["Sr", "2a", 0.0927, 0, 0.5422], ["Ti", "2a", 0.3088, 0, 0.0265], ["Ti", "2a", 0.3742, 0, 0.3619], ["Ti", "2a", 0.4179, 0, 0.69], ["Ti", "2a", 0.663, 0, 0.8671], ["Ti", "2a", 0.7057, 0, 0.2225], ["Ti", "2a", 0.7765, 0, 0.5583], ["O", "2a", 0.178, 0, 0.9127], ["O", "2a", 0.2421, 0, 0.2177], ["O", "2a", 0.3761, 0, 0.8826], ["O", "2a", 0.4119, 0, 0.1729], ["O", "2a", 0.4773, 0, 0.5007], ["O", "2a", 0.5388, 0, 0.8021], ["O", "2a", 0.6045, 0, 0.0955], ["O", "2a", 0.6681, 0, 0.4005], ["O", "2a", 0.7801, 0, 0.0332], ["O", "2a", 0.8447, 0, 0.3562], ["O", "2a", 0.9062, 0, 0.6873], ["N", "2a", 0.3072, 0, 0.5422], ["N", "2a", 0.6985, 0, 0.6906]], "relaxed_in": "r²SCAN", "starting_structure": "a calculated one from the Materials Project"}, "ground_state": {"method": "r²SCAN", "program": "our DFT code", "energy_above_hull_meV_per_atom": 41, "magnetic_order": "none"}, "run_times": {"this_property": ["Our DFT code, r²SCAN single point with Bader charges (21 atoms, 144 k-points): 18 s on 16 vCPUs (AMD EPYC)."]}}